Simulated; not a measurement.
{"formula": "C2H12F6N2O6P2U2", "space_group": "P-1", "property": "electric field gradients and quadrupole couplings", "method": {"name": "r²SCAN+rVV10", "program": "dft", "known_error": "In our tests on 74 crystals, none a known magnet or with a U, 83 quadrupole couplings lay typically 10% from the measured ones, but small ones can be far off, and in four salts with nearly degenerate d orbitals Fe's Mössbauer splittings were mostly 1.6 to 3 times too large."}, "notes": ["The gradients are for atoms at rest. Vzz is the tensor's principal value of largest size. A coupling is the size of eQVzz/h, for the isotope's tabulated quadrupole moment Q (Stone, IAEA, INDC(NDS)-0833, 2021). A site's number counts its element's sites in the structure's order.", "Spin–orbit coupling is left out, which can move the gradients at and beside U. In our tests it moved some heavy elements' by next to nothing, and Bi's in Bi₂Se₃ by over half.", "The gradients are those of the magnetic state, whose order, uneven filling of the orbitals or slight distortion can give a site a gradient or an asymmetry that the structure's symmetry forbids. Where it makes a site's atoms differ, the largest is given. An NQR line leaves out the hyperfine field of that order, which would split it.", "Our tests had no ²H, and no ¹⁴N in a molecule. Where water or a CH₃, NH₃ or NH₄ group turns, a measured coupling is an average, and can be far smaller.", "The remaining notes are on the crystal's structure and ground state.", "A partly filled 5f shell has several states in r²SCAN, and a calculation can end in one that is up to 0.1 eV per atom above the lowest, with another gap and another ranking of the magnetic orders.", "The ground state's moments on uranium are the spins alone, without the orbital moments that spin–orbit coupling brings. The real moments on uranium, and their order, may be quite different, or they may vanish.", "r²SCAN puts the filled 5f levels of uranium too high and the empty ones too low, so the real gap may be much wider than r²SCAN's.", "With spin–orbit coupling a gap in r²SCAN+rVV10 is usually too narrow, so it needn't be nearer the real one than the gap without.", "r²SCAN+rVV10 can choose the wrong magnetic order, or give one to a crystal that really has none."], "caution": "Some of these results are doubtful; see the notes after them.", "structure": {"cell": {"a": 6.305, "b": 7.205, "c": 7.768, "alpha": 90.41, "beta": 106.42, "gamma": 110.98}, "sites": [["N", "2i", 0.0955, 0.4336, 0.3087], ["H", "2i", -0.05, 0.2752, 0.4973], ["H", "2i", 0.0135, 0.3168, 0.2067], ["H", "2i", 0.1192, 0.5663, 0.2529], ["H", "2i", 0.2323, 0.6141, 0.6502], ["H", "2i", 0.2639, 0.4394, 0.3755], ["H", "2i", 0.3766, 0.1069, 0.4382], ["U", "2i", 0.4126, 0.2249, 0.8939], ["C", "2i", 0.0522, 0.5921, 0.5683], ["P", "2i", 0.2315, 0.0023, 0.2676], ["O", "2i", 0.0232, 0.0787, 0.7214], ["O", "2i", 0.2634, 0.156, 0.1329], ["O", "2i", 0.3115, 0.8321, 0.2356], ["F", "2i", 0.2805, 0.4904, 0.9556], ["F", "2i", 0.3128, 0.879, 0.8835], ["F", "2i", 0.4185, 0.3893, 0.6597]], "relaxed_in": "r²SCAN+rVV10", "starting_structure": "a measured one from the Crystallography Open Database"}, "values": {"sites": {"N": {"Vzz_1e21_V_per_m2": 1.97, "asymmetry": 0.2, "Vzz_axis": "towards a neighbouring C", "isotope": "14N", "quadrupole_coupling_size_MHz": 0.975, "highest_NQR_line_MHz": 0.781}, "H1": {"Vzz_1e21_V_per_m2": 2.62, "asymmetry": 0.09, "isotope": "2H", "quadrupole_coupling_size_MHz": 0.181, "highest_NQR_line_MHz": 0.14}, "H2": {"Vzz_1e21_V_per_m2": 3.03, "asymmetry": 0.02, "isotope": "2H", "quadrupole_coupling_size_MHz": 0.21, "highest_NQR_line_MHz": 0.159}, "H3": {"Vzz_1e21_V_per_m2": 2.77, "asymmetry": 0.07, "isotope": "2H", "quadrupole_coupling_size_MHz": 0.191, "highest_NQR_line_MHz": 0.147}, "H4": {"Vzz_1e21_V_per_m2": 2.68, "asymmetry": 0.08, "isotope": "2H", "quadrupole_coupling_size_MHz": 0.185, "highest_NQR_line_MHz": 0.143}, "H5": {"Vzz_1e21_V_per_m2": 3.01, "asymmetry": 0.03, "isotope": "2H", "quadrupole_coupling_size_MHz": 0.208, "highest_NQR_line_MHz": 0.157}, "H6": {"Vzz_1e21_V_per_m2": 1.65, "asymmetry": 0.01, "isotope": "2H", "quadrupole_coupling_size_MHz": 0.114, "highest_NQR_line_MHz": 0.086}, "U": {"Vzz_1e21_V_per_m2": null}, "C": {"Vzz_1e21_V_per_m2": 3.89, "asymmetry": 0.4}, "P": {"Vzz_1e21_V_per_m2": -1.87, "asymmetry": 0.17}, "O1": {"Vzz_1e21_V_per_m2": 8.0, "asymmetry": 0.23, "isotope": "17O", "quadrupole_coupling_size_MHz": 4.95, "highest_NQR_line_MHz": 1.47}, "O2": {"Vzz_1e21_V_per_m2": 7.9, "asymmetry": 0.05, "isotope": "17O", "quadrupole_coupling_size_MHz": 4.89, "highest_NQR_line_MHz": 1.47}, "O3": {"Vzz_1e21_V_per_m2": 7.96, "asymmetry": 0.24, "isotope": "17O", "quadrupole_coupling_size_MHz": 4.93, "highest_NQR_line_MHz": 1.46}, "F1": {"Vzz_1e21_V_per_m2": 3.56, "asymmetry": 0.84}, "F2": {"Vzz_1e21_V_per_m2": 3.77, "asymmetry": 0.75}, "F3": {"Vzz_1e21_V_per_m2": 3.44, "asymmetry": 0.39}}}, "ground_state": {"method": "r²SCAN+rVV10", "program": "dft", "energy_above_hull_meV_per_atom": 40, "magnetic_order": "ferromagnetic", "kind_of_order_is_decided_in_this_method": false}, "notes_on_the_results": {"notes": ["In 10²¹ V/m², Vzz comes out as +24.1 (asymmetry 0.70) at U. That isn't given as a value, since the f shell may be partly filled, and this calculation can't be relied on for which of its orbitals are filled.", "By Löwdin's projections, N's p orbital along the axis of Vzz holds 1.27 electrons, and the two across it 1.40 each on average. These counts move charge from anions to cations, so they compare only between sites with like neighbours, and to about 0.03 electron. In our tests an imbalance of under 0.2 electron followed the gradient poorly.", "Where the asymmetry is near 1, Vzz's sign and axis say little.", "The remaining notes are on the crystal's structure and ground state.", "The magnetic order is undecided, since the lowest states are too close to rank with confidence.", "The gap depends on the order: in r²SCAN+rVV10 and on the same k-points, another state, with opposed spins and no net moment, has a gap that is 0.05 eV wider."]}, "run_times": {"this_property": ["r²SCAN+rVV10 single point with electric field gradients (32 atoms, 144 k-points, spin-polarised): 2.1 min on 16 vCPUs (AMD EPYC).", "r²SCAN+rVV10 single point (32 atoms, 144 k-points, spin-polarised): 2.2 min on 16 vCPUs (AMD EPYC).", "Together these used 68 vCPU-minutes."]}}